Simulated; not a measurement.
{"formula": "Cs2Pb(CO3)2", "space_group": "R-3m", "property": "Bader charges", "method": {"name": "r²SCAN, with Bader's analysis of the density", "program": "our DFT code", "known_error": "In our tests on over 100 crystals, our DFT code's and VASP's mean charges of an element differed by 0.01 e in the median, and by about 0.3 e at most, in perchlorates, where our DFT code's match a calculation with all the electrons."}, "notes": ["A Bader charge is not an oxidation state: in a salt it's usually smaller, and in an alloy it also counts how the atoms share the space.", "Our own script averages the atoms' charges, and gives any maximum of the density on a bond between two like atoms of a non-metal or metalloid to those atoms.", "The values leave out spin–orbit coupling.", "The remaining notes are on the crystal's structure and ground state.", "The gap in r²SCAN is typically 20 to 30% too narrow, by our tests.", "With spin–orbit coupling a gap in r²SCAN is usually too narrow, so it needn't be nearer the real one than the gap without."], "values": {"mean_charges_e": {"Cs": 0.88, "Pb": 1.56, "C": 2.32, "O": -1.33}, "mean_basin_volumes_Å3": {"Cs": 32.8, "Pb": 22.2, "C": 3.6, "O": 16.6}}, "structure": {"cell": {"a": 5.794, "c": 20.062}, "sites": [["Cs", "6c", 0, 0, 0.2116], ["Pb", "3a", 0, 0, 0], ["C", "6c", 0, 0, 0.4073], ["O", "18h", 0.1288, 0.8712, 0.5919]], "relaxed_in": "r²SCAN", "starting_structure": "a calculated one, made by putting other elements into a structure from the Materials Project or the Crystallography Open Database and relaxing it with the learned potential PET-OMat"}, "ground_state": {"method": "r²SCAN", "program": "our DFT code", "energy_above_hull_meV_per_atom": 31, "magnetic_order": "none"}, "run_times": {"this_property": ["Our DFT code, r²SCAN single point with Bader charges (11 atoms, 200 k-points): 23 s on 4 vCPUs (Intel Xeon)."]}}